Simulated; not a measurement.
{"formula": "CdMoTeO6", "space_group": "P-42_1m", "property": "lattice thermal conductivity", "of": {"temperature_K": 300}, "method": {"name": "the phonons' Boltzmann equation with three-phonon, four-phonon and isotope scattering, and wave-like tunnelling between branches, on forces from r²SCAN+rVV10", "program": "The DFT code, phono3py 4.13 and FourPhonon 1.3, with our own scripts for the force constants", "known_error": "Our test against measurement left out runs that failed such a check."}, "notes": ["An element's sites are numbered in the order in which the structure lists them.", "Wavevectors q are in the reciprocal axes of the conventional cell.", "The values leave out spin–orbit coupling.", "The remaining notes are on the crystal's structure and ground state.", "In a wide-gap oxide of Ti, V, Nb, Ta, Mo or W, the gap in r²SCAN+rVV10 is typically 0 to 15% below the measured edge of absorption, by our tests."], "caution": "Some of these results are doubtful; see the notes after them.", "structure": {"cell": {"a": 5.261, "c": 8.991}, "sites": [["Cd", "2a", 0, 0, 0], ["Mo", "2c", 0, 0.5, 0.3155], ["Te", "2c", 0, 0.5, 0.7383], ["O", "4e", 0.1821, 0.6821, 0.4321], ["O", "4e", 0.2823, 0.7823, 0.7869], ["O", "4e", 0.306, 0.806, 0.1258]], "relaxed_in": "r²SCAN+rVV10", "starting_structure": "a measured one from the Crystallography Open Database"}, "values": {"conductivity_W_per_m_K": null}, "ground_state": {"method": "r²SCAN+rVV10", "program": "dft", "energy_above_hull_meV_per_atom": 9, "magnetic_order": "none"}, "notes_on_the_results": {"notes": ["The conductivity isn't settled, since much of the heat would pass by tunnelling between modes, which this method overestimates in a crystal of weakly bound layers, chains or molecules.", "The solution itself came to 1.41 W/(m K), as a mean over directions. That and the figures below may be far off, and count as no values. The force constants were fitted to the forces in 78 randomly displaced supercells, with Born charges found by perturbation theory with r²SCAN.", "By direction, the solution came to 1.71 W/(m K) in the plane of a and b, and 0.82 along c. The lowest isn't settled, since much of it is tunnelling between modes, which this method overestimates across weakly bound layers or chains.", "The heat capacity is 2.31 MJ/(m³ K). In displacements as large as classical thermal motion's, the cubic forces are 15% of the harmonic ones. The strongest bonds set that figure, which says little of a loosely held atom. Over all the modes, most of which carry little heat, the phonons' widths are on average 5.9% of their frequencies. Four-phonon collisions make 25% of the scattering of those that carry the heat.", "Half of the heat is carried by phonons below 48 cm⁻¹, and nine tenths below 286, in a spectrum that reaches 971 and whose widest gap runs from 782 to 898. Half is carried by free paths of over 5.0 nm, in modes that hold 1.8% of the heat capacity. Half is carried by phonons that are faster than 1.9 km/s, and half by those that live longer than 2.8 ps. These medians follow whichever modes still carry the heat, so more scattering can raise them.", "By frequency, in steps of 50 cm⁻¹ from zero, the shares of the heat are 51, 21, 8, 6, 3, 2, 2, 1, 0 and 3%, with 3% above 500. By branch, counted from the lowest at each wavevector, the first 6 carry 22, 24, 11, 3, 3 and 3%, and the other 48 together 33%.", "These are the 8 modes with the largest shares of the heat on this mesh of 405 wavevectors, each with its number of equivalent wavevectors, its frequency, speed and lifetime, and their joint share: branch 1 at q = (1/9, 0, 0), ×4, 14 cm⁻¹, 2.0 km/s, 32 ps, 4.2%; branch 1 at q = (1/9, 0, 1/5), ×8, 23 cm⁻¹, 2.2 km/s, 14 ps, 3.9%; branch 3 at q = (0, 0, 1/5), ×2, 28 cm⁻¹, 3.6 km/s, 17 ps, 3.7%; branch 2 at q = (1/9, 0, 0), ×4, 19 cm⁻¹, 2.5 km/s, 18 ps, 3.3%; branch 2 at q = (1/9, 1/9, 1/5), ×8, 30 cm⁻¹, 2.3 km/s, 9.9 ps, 2.6%; branch 2 at q = (1/9, 0, 1/5), ×8, 24 cm⁻¹, 2.3 km/s, 8.0 ps, 2.2%; branch 2 at q = (2/9, 1/9, 1/5), ×16, 39 cm⁻¹, 2.1 km/s, 5.8 ps, 2.1%; branch 2 at q = (1/9, 1/9, 0), ×4, 20 cm⁻¹, 2.2 km/s, 14 ps, 1.8%. The modes nearest Γ also stand for the longer waves that the mesh misses, so their shares, and those of the lowest frequencies, depend on the mesh. The four-phonon rates are sampled at random, so the lifetime and share of a mode that is scattered mostly that way can be far off.", "It would be 29% higher without four-phonon scattering, the same with one isotope of each element, and 1% lower by relaxation times, which treat every collision as resisting the flow. Tunnelling between modes gives 31% of it, or 0.44 W/(m K), which is left out of the shares of the heat above. Our own correction for the longest sound waves, which phono3py's mesh samples poorly, gives 8% of the conductivity. In grains of 100 nm, whose walls scatter every phonon, it is 1.29 W/(m K), or 91% as much. That includes 0.44 W/(m K) of tunnelling, which was calculated again with the walls' scattering added to the modes' widths. Of the heat in those grains, tunnelling aside, half is carried below 55 cm⁻¹ and nine tenths below 317, and the lowest three branches carry 52%. Tunnelling isn't calculated again for the mean values without four-phonon scattering and with one isotope of each element, but is held at 0.44 W/(m K).", "By the fitted force constants, the lowest optical mode at Γ is 45 cm⁻¹, with 56% of its kinetic energy on Cd and 44% on O (19% on O2 and 18% on O1); and the lowest mode of the waves that double the cell, at Z, is 28 cm⁻¹, moving the atoms mostly perpendicular to c, with 35% of its kinetic energy on Cd, 32% on Te, 18% on O and 15% on Mo. Under 40 cm⁻¹ the fit can be off by tens of cm⁻¹, and can hide a weak instability. A mode can be low because its atoms are heavy, so these shares needn't show which atom is held most loosely.", "At 300 K its phonons are strongly damped. Heat then also shifts their frequencies, which is left out, and can change the value by a third or more.", "A separate calculation of its harmonic spectrum, by frozen waves, found no imaginary mode at its own wavevectors."]}, "run_times": {"this_property": ["Drawing of randomly displaced supercells: 2 s on 4 vCPUs (Intel Xeon).", "r²SCAN+rVV10 single point, 68 runs: from 8 s (90 atoms, 2 k-points) to 23 s (72 atoms, 2×2×2 k-mesh) on 16 vCPUs (AMD EPYC), summing to 15 min.", "r²SCAN+rVV10 single point, 14 runs (54 atoms, 4 k-points): 13 to 21 s each on 4 vCPUs, summing to 4.5 min.", "r²SCAN DFPT permittivity and Born charges with their ground state (18 atoms, 36 k-points, further k-points of its own for the field's response): 14 s on 16 vCPUs (Intel Xeon).", "phono3py and FourPhonon, phonon Boltzmann transport with three-phonon scattering and randomly sampled four-phonon processes, after a fit of force constants to given forces (18 atoms, 405 three-phonon q-points): 2.9 min on 16 vCPUs (AMD EPYC).", "Together these used 5.0 vCPU-hours."]}}